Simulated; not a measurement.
{"material": "amorphous SiO₂/largely crystalline HfO₂ with an oxide layer of 75% Tm and 25% Po", "family": "dipole layers between amorphous silica and largely crystalline hafnia", "design": {"dopant": "Po", "codopant": "Tm", "share": 75}, "added_cations_1e14_per_cm2": {"Po": 1.81, "Tm": 5.44}, "method": "Learned potentials made this structure. NEP89 quenched the two films, and PET-MAD relaxed them, and then, with every mass set to 25 u, melted the middle of the stack at 5000 K, held it at 3200 K for 4.5 ps, cooled it to 1400 K in 9 ps and then to 100 K, and relaxed it. r²SCAN in our DFT code at 500 eV (PAW, Γ point, dipole correction) then relaxed it for up to 12 steps, towards 0.12 eV/Å. Atoms tagged 0 stayed where the potentials put them, and those tagged 2 moved as one body. The undoped stacks' and crystalline oxides' values were calculated beforehand in our DFT code, with the same PAW files. A threshold shift is the vacuum step of a blank, which is the same stack with a layer of HfO₂, less this stack's. The learned potential is poor for open 4f shells, so it melted Lu in place of Tm, and only the DFT relaxation tells the two apart. There Tm is trivalent, with its 4f electrons held in the core, so their levels are left out of the gap.", "check_against_measurements": "This method missed its check: for six elements, differences between mean shifts were 0.32 V off, where 0.25 was allowed and predicting no change gives 0.44. That supports a large change's direction, and not its size. The other quantities are unchecked. No measured shift was compared for Po. No measured shift was compared for Tm.", "limits": "There is no silicon channel, gate metal or fixed charge, and the layer was put at the interface by hand. The potentials have no explicit long-range electrostatics. PET-MAD's energies favour large dipoles more than r²SCAN's do, so it probably exaggerates differences between layers. The slab's free faces can set its gap. The melt's height is fixed by an assumed volume for each oxide, which the added thickness mostly repeats.", "note": "This is one small glass. Its step scatters from glass to glass by 0.6 to 1.2 V, depending on the layer, so only the mean of many is a prediction. A state's shares are as our DFT code divides it among the atoms, and another division would give other shares.", "caution": "Some of these results are doubtful; see the notes after them.", "zero_of_the_shifts": "The blank only adds HfO₂ to HfO₂, which should shift nothing, yet its vacuum step lies 0.26 ± 0.05 V from that of the stack with no layer, for an unknown cause. So the zero of these shifts is unsure by about that much, and those from the blank were mostly more negative than the measured ones.", "threshold_shift_of_all_cells_V": {"mean": -0.529, "standard_error": 0.073, "cells": 125, "mean_from_the_stack_with_no_layer": -0.262}, "r2SCAN": {"vacuum_step_hafnia_less_silica_eV": -1.863, "slab_gap_eV": 4.384, "highest_filled_state_shares": {"Si": 0.01, "O": 0.92, "Hf": 0.02, "Tm": 0.01, "Po": 0.04}, "lowest_empty_state_shares": {"Si": 0.0, "O": 0.4, "Hf": 0.6, "Tm": 0.0, "Po": 0.01}, "threshold_shift_V": 0.169, "largest_force_left_eV_per_angstrom": 0.103, "dopants": {"Po": {"effective_coordination_number": 3.27, "oxygen_bond_angstrom": 2.036, "share_of_its_oxygens_on_Si": 0.43, "share_of_its_oxygens_on_Hf": 0.29}, "Tm": {"effective_coordination_number": 5.64, "oxygen_bond_angstrom": 2.219, "share_of_its_oxygens_on_Si": 0.48, "share_of_its_oxygens_on_Hf": 0.56}}, "Si_O_Si_bridges": 40, "oxygens_on_one_Si": 16, "O_O_bonds": 0}, "structure_from_the_learned_potentials": {"cell_angstrom": [10.5, 10.5, 29.0], "elements": "Si O O O O O Si O O O O O Si Si O Si O O O Si O O O Si O Si Si Si O O Si Si O Si Si Si O O O Si Si O Si O O Si O O O O O Si O Si O O O O Si O Si O Si O O O O O O O O O O O O O O O Hf Hf O O O O O Hf Hf Hf Hf O O O O O O O Hf O Hf Hf O Hf O Hf Hf O O O O O Hf O O O O O O Hf O O O Hf O O Hf Hf O Hf O O Hf O Hf Hf O Hf O O O O O O Hf Hf Tm O O O Tm Po Tm Tm Tm Tm O O O O O O O O O Po O", "tags": "110111110011111110000100100001110110001000001000001010101010001011100111111222121221212111212211212222212221112112122112121111122212212211122211111111111111111111111", "positions_angstrom": [[10.452, 1.231, 11.693], [6.71, 4.308, 16.336], [5.498, 1.942, 7.687], [4.754, 10.049, 11.103], [9.782, 10.344, 12.217], [3.609, 7.821, 9.906], [2.502, 6.813, 9.29], [10.396, 3.302, 15.355], [8.62, 5.064, 6.588], [3.021, 6.167, 7.894], [4.278, 1.849, 12.311], [8.579, 4.268, 11.221], [4.929, 8.544, 10.464], [8.338, 3.343, 12.52], [2.09, 5.664, 10.291], [7.473, 5.124, 15.118], [6.443, 5.74, 11.028], [2.45, 4.68, 5.684], [6.457, 4.384, 7.916], [3.416, 8.642, 6.148], [3.221, 0.674, 7.327], [8.303, 5.824, 9.089], [1.993, 8.897, 6.944], [6.089, 3.212, 6.865], [8.708, 5.784, 15.911], [8.752, 9.887, 7.21], [2.376, 6.126, 6.379], [6.188, 8.374, 7.699], [5.011, 3.895, 5.862], [2.461, 3.566, 11.624], [2.16, 5.136, 11.833], [5.5, 2.51, 13.179], [9.232, 0.253, 5.91], [8.004, 5.692, 10.679], [0.49, 4.152, 16.609], [0.744, 7.982, 7.471], [3.233, 3.182, 7.68], [9.786, 8.64, 7.382], [1.119, 7.645, 9.014], [7.53, 5.58, 7.703], [8.826, 3.444, 6.489], [0.48, 1.343, 7.527], [0.002, 1.269, 5.968], [3.533, 9.895, 5.118], [0.685, 5.506, 12.491], [3.462, 3.5, 6.081], [7.404, 2.807, 6.017], [4.726, 8.61, 7.082], [8.807, 0.345, 8.529], [3.287, 2.171, 5.174], [6.24, 9.869, 13.604], [3.953, 1.818, 8.229], [1.629, 1.184, 11.76], [2.821, 0.724, 5.721], [0.882, 0.231, 14.932], [9.991, 2.781, 5.561], [6.931, 2.48, 12.379], [9.069, 2.975, 8.031], [4.943, 9.57, 12.691], [6.768, 6.92, 7.281], [9.789, 1.638, 8.588], [0.836, 6.633, 6.541], [2.966, 2.056, 11.342], [7.237, 9.408, 7.036], [3.535, 1.766, 9.805], [10.236, 1.708, 10.127], [9.658, 2.394, 12.579], [3.229, 7.18, 5.467], [1.272, 0.677, 5.207], [8.827, 6.929, 11.35], [6.322, 6.296, 14.711], [6.07, 8.514, 9.324], [9.233, 7.308, 18.093], [9.43, 5.35, 20.072], [9.195, 1.925, 20.281], [10.234, 5.361, 23.833], [2.177, 5.367, 23.872], [7.745, 3.619, 22.064], [2.828, 2.019, 18.335], [1.029, 0.112, 23.453], [0.996, 9.132, 19.706], [10.272, 3.611, 21.875], [2.178, 8.861, 23.872], [9.038, 8.875, 20.244], [4.979, 5.373, 23.814], [10.115, 0.164, 19.734], [3.61, 8.866, 22.338], [10.441, 3.473, 19.753], [2.753, 5.278, 18.178], [3.9, 8.7, 20.229], [4.98, 1.872, 23.816], [3.466, 0.002, 18.482], [10.271, 7.113, 21.876], [5.02, 7.118, 21.855], [0.92, 1.541, 18.945], [3.995, 7.126, 18.155], [8.862, 5.369, 22.36], [1.514, 8.705, 16.826], [8.862, 1.869, 22.36], [1.03, 7.114, 23.454], [7.747, 7.121, 22.064], [6.27, 0.121, 23.447], [4.979, 8.87, 23.812], [2.554, 8.659, 18.582], [1.031, 3.613, 23.454], [2.491, 0.113, 22.054], [5.019, 3.616, 21.859], [3.852, 5.447, 16.27], [5.225, 8.008, 12.038], [3.95, 5.411, 20.146], [6.272, 3.62, 23.447], [6.54, 7.096, 17.711], [6.407, 8.825, 19.704], [7.419, 5.371, 23.877], [3.768, 1.961, 20.182], [2.494, 3.616, 22.057], [10.234, 8.869, 23.832], [7.762, 8.98, 17.914], [4.165, 8.645, 15.841], [2.181, 1.862, 23.872], [3.816, 1.568, 16.531], [6.272, 7.121, 23.444], [6.514, 5.21, 19.565], [0.916, 5.701, 16.657], [5.342, 7.036, 19.734], [5.09, 6.962, 16.308], [9.836, 3.882, 17.826], [3.611, 1.866, 22.34], [7.422, 1.872, 23.882], [7.743, 0.122, 22.066], [5.35, 3.531, 19.834], [7.419, 8.872, 23.878], [3.61, 5.368, 22.34], [5.252, 0.037, 19.585], [2.491, 7.116, 22.053], [8.861, 8.872, 22.358], [9.113, 10.46, 18.05], [1.791, 3.97, 19.41], [9.298, 7.783, 13.807], [5.018, 0.119, 21.859], [10.239, 1.863, 23.828], [10.27, 0.109, 21.873], [10.329, 7.295, 19.787], [2.24, 9.251, 15.002], [8.366, 9.756, 13.844], [8.536, 1.018, 14.99], [3.296, 5.932, 12.594], [6.153, 10.224, 17.603], [10.122, 7.423, 15.904], [0.085, 7.493, 12.284], [5.2, 0.121, 15.758], [8.079, 5.406, 18.032], [5.333, 5.896, 12.74], [4.696, 3.462, 15.883], [1.608, 6.765, 19.046], [4.249, 3.65, 18.15], [5.652, 1.832, 14.641], [1.276, 7.8, 14.242], [1.938, 3.457, 16.979], [6.253, 1.801, 19.57], [7.992, 4.335, 13.799], [8.3, 8.841, 15.981], [5.042, 3.986, 13.676], [10.11, 1.323, 16.101], [3.646, 9.821, 13.604]]}, "structure_after_r2SCAN": {"cell_angstrom": [10.5, 10.5, 29.0], "elements": "Si O O O O O Si O O O O O Si Si O Si O O O Si O O O Si O Si Si Si O O Si Si O Si Si Si O O O Si Si O Si O O Si O O O O O Si O Si O O O O Si O Si O Si O O O O O O O O O O O O O O O Hf Hf O O O O O Hf Hf Hf Hf O O O O O O O Hf O Hf Hf O Hf O Hf Hf O O O O O Hf O O O O O O Hf O O O Hf O O Hf Hf O Hf O O Hf O Hf Hf O Hf O O O O O O Hf Hf Tm O O O Tm Po Tm Tm Tm Tm O O O O O O O O O Po O", "tags": "110111110011111110000100100001110110001000001000001010101010001011100111111222121221212111212211212222212221112112122112121111122212212211122211111111111111111111111", "positions_angstrom": [[10.707, 1.142, 11.608], [7.236, 4.224, 16.182], [5.498, 1.942, 7.687], [4.968, 10.064, 11.081], [10.137, 10.209, 12.104], [3.623, 7.881, 9.911], [2.537, 6.84, 9.282], [11.087, 3.115, 15.17], [8.62, 5.064, 6.588], [3.021, 6.167, 7.894], [4.537, 1.896, 12.21], [8.959, 4.233, 11.07], [4.98, 8.548, 10.45], [8.652, 3.284, 12.338], [2.155, 5.705, 10.314], [7.97, 5.049, 14.963], [6.806, 5.714, 11.078], [2.45, 4.68, 5.684], [6.457, 4.384, 7.916], [3.416, 8.642, 6.148], [3.221, 0.674, 7.327], [8.415, 5.839, 9.01], [1.993, 8.897, 6.944], [6.089, 3.212, 6.865], [9.248, 5.673, 15.71], [8.752, 9.887, 7.21], [2.376, 6.126, 6.379], [6.188, 8.374, 7.699], [5.011, 3.895, 5.862], [2.609, 3.526, 11.562], [2.381, 5.092, 11.816], [5.834, 2.494, 12.999], [9.232, 0.253, 5.91], [8.334, 5.67, 10.611], [1.19, 4.032, 16.365], [0.744, 7.982, 7.471], [3.233, 3.182, 7.68], [9.786, 8.64, 7.382], [1.143, 7.653, 9.016], [7.53, 5.58, 7.703], [8.826, 3.444, 6.489], [0.48, 1.343, 7.527], [0.002, 1.269, 5.968], [3.533, 9.895, 5.118], [0.966, 5.49, 12.571], [3.462, 3.5, 6.081], [7.404, 2.807, 6.017], [4.726, 8.61, 7.082], [8.807, 0.345, 8.529], [3.287, 2.171, 5.174], [6.693, 9.736, 13.44], [3.953, 1.818, 8.229], [1.867, 1.121, 11.727], [2.821, 0.724, 5.721], [1.196, 0.103, 14.942], [9.991, 2.781, 5.561], [7.214, 2.495, 12.124], [9.069, 2.975, 8.031], [5.308, 9.565, 12.632], [6.768, 6.92, 7.281], [9.789, 1.638, 8.588], [0.836, 6.633, 6.541], [3.167, 2.036, 11.326], [7.237, 9.408, 7.036], [3.647, 1.715, 9.795], [10.387, 1.642, 10.077], [9.911, 2.277, 12.503], [3.229, 7.18, 5.467], [1.272, 0.677, 5.207], [9.228, 6.898, 11.192], [6.852, 6.249, 14.576], [6.111, 8.464, 9.318], [9.899, 7.162, 17.903], [10.14, 5.188, 19.88], [9.945, 1.761, 20.09], [11.012, 5.199, 23.64], [2.954, 5.204, 23.679], [8.523, 3.456, 21.871], [3.486, 1.869, 18.172], [1.806, -0.051, 23.259], [1.71, 8.953, 19.558], [11.049, 3.448, 21.682], [2.956, 8.698, 23.679], [9.756, 8.719, 20.052], [5.756, 5.21, 23.62], [10.841, -0.007, 19.539], [4.387, 8.703, 22.144], [11.136, 3.327, 19.544], [3.482, 5.125, 18.071], [4.627, 8.549, 20.052], [5.758, 1.71, 23.622], [4.122, -0.15, 18.338], [11.048, 6.95, 21.683], [5.797, 6.955, 21.662], [1.574, 1.366, 18.645], [4.685, 6.993, 18.037], [9.64, 5.206, 22.167], [2.108, 8.57, 16.73], [9.639, 1.706, 22.166], [1.807, 6.951, 23.261], [8.525, 6.958, 21.871], [7.048, -0.042, 23.254], [5.756, 8.708, 23.618], [3.252, 8.513, 18.416], [1.808, 3.45, 23.261], [3.268, -0.05, 21.861], [5.796, 3.454, 21.666], [4.465, 5.386, 16.145], [5.336, 7.985, 11.998], [4.664, 5.247, 19.956], [7.049, 3.457, 23.254], [7.204, 6.965, 17.575], [7.12, 8.687, 19.561], [8.196, 5.208, 23.684], [4.516, 1.779, 19.993], [3.271, 3.454, 21.864], [11.012, 8.707, 23.638], [8.411, 8.831, 17.776], [4.731, 8.539, 15.713], [2.958, 1.7, 23.678], [4.374, 1.406, 16.372], [7.049, 6.958, 23.251], [7.221, 5.046, 19.388], [1.488, 5.599, 16.341], [6.08, 6.897, 19.561], [5.696, 6.898, 16.2], [10.547, 3.767, 17.618], [4.388, 1.703, 22.147], [8.199, 1.71, 23.689], [8.521, -0.04, 21.872], [6.079, 3.361, 19.635], [8.196, 8.709, 23.684], [4.387, 5.205, 22.146], [5.936, -0.099, 19.399], [3.268, 6.953, 21.859], [9.639, 8.709, 22.165], [9.777, 10.308, 17.891], [2.509, 3.737, 19.244], [9.746, 7.672, 13.682], [5.796, -0.044, 21.665], [11.016, 1.7, 23.635], [11.047, -0.053, 21.68], [11.025, 7.134, 19.584], [2.703, 9.259, 14.946], [8.83, 9.649, 13.776], [8.884, 0.937, 14.93], [3.597, 5.84, 12.482], [6.776, 10.059, 17.449], [10.714, 7.284, 15.695], [0.449, 7.427, 12.14], [5.79, 0.01, 15.581], [8.754, 5.268, 17.826], [5.639, 5.886, 12.718], [5.177, 3.352, 15.729], [2.287, 6.581, 18.851], [4.943, 3.481, 17.978], [6.079, 1.754, 14.412], [1.77, 7.89, 14.056], [2.67, 3.419, 16.786], [6.99, 1.646, 19.365], [8.387, 4.229, 13.646], [8.864, 8.725, 15.842], [5.416, 3.952, 13.573], [10.462, 1.277, 16.027], [4.15, 9.965, 13.662]]}, "notes_on_the_results": {"known_limit": "Where our DFT code holds a lanthanide's 4f shell in the core, it uses pslibrary's PAW files with an added f projector. That projector was set by agreement with VASP, so a repeat in VASP isn't wholly independent. "}, "run_times": ["melt and quench of 2 cells with the learned potential PET-MAD, 64 runs (165 atoms): 2,279 to 7,648 s each on 4 vCPUs (AMD EPYC, Intel Xeon).", "r²SCAN relaxation in our DFT code, 127 runs (165 atoms): 363 to 1,879 s each on 16 vCPUs (AMD EPYC, Intel Xeon).", "HSE06 single point in our DFT code, 4 runs (165 atoms): 775 to 1,304 s each on 16 vCPUs (AMD EPYC, Intel Xeon)."]}